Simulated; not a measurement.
{"property": "formation energy and charge levels of a defect in a 2D semiconductor or insulator", "host": "monolayer SnSe₂ (1T)", "formula": "SnSe2", "defect": "P on a site of Se", "symbol": "P_Se", "series": ["Atoms on a site of Se, in monolayer SnSe₂, with what is put in changing", "Monolayers with P on the site of an anion, with the host changing"], "method": "Plane-wave PAW DFT in our DFT code, on a free-standing monolayer that repeats only in its plane, with no symmetry and no vibrations. r²SCAN+rVV10 made 72 rough relaxations in a cell of 36 sites at one k-point, from different sites, remade bonds, random moves and net spins, and from the lowest neutral shapes among 120 relaxations in the learned potential PET-MAD and in another. r²SCAN+rVV10 relaxed the lowest few at each charge in the main cell of 108 sites at Γ, and HSE06, which has no dispersion here, relaxed the lowest few of those, and each charge's shape at the next. r²SCAN+rVV10 also tried HSE06's lowest. rev-vdW-DF2 relaxed only r²SCAN+rVV10's lowest, or failing that HSE06's. Each of these three functionals has its own lattice, which is held. Forces were brought under 0.025 eV/Å. The charges from −2 to +2 were tried. The screened hybrid is a single point on HSE06's structure. It is r²SCAN with a share of exact exchange that follows the sheet's calculated screening, from 10% at short range to 100% at long range. Spin–orbit coupling is only in the values that name it, which are single points with any moment along the normal. Each listed charge's lowest state in the main cell was tested by our DFT code's search for lower electronic states. A charged cell is corrected to a lone defect by our own form of the dielectric-slab correction (after Komsa and others, Phys. Rev. X 4, 031044), with r²SCAN+rVV10's static polarisabilities and the far atoms' potentials.", "lab_check_and_known_error": "This kind missed its lab check for levels, sites and ionisation energies, and passed it for the type of doping. The levels were measured by tunnelling in Mo and W dichalcogenides on substrates, while these sheets are free, and are themselves uncertain by 0.1 to 0.35 eV. With spin–orbit shifts added, HSE06's one-electron levels missed 21 measured depths by 0.30 eV on average (14% of the gap, against a mark of 10%), mostly by being shallower, and ordered 87% of clearly different pairs rightly. Its charge transition levels missed 12 by 0.29 eV (15%), the screened hybrid's by 0.27 (14%), and both ordered only 55% rightly. HSE06 had the measured type of doping in 24 of 26 cases, and the site, shape or spin in 10 of 14, some of them measured on thicker crystals, and two hosts' ionisation energies missed by 3% on average. Before doubtful measurements were set aside those were 25 of 29, 10 of 15 and, for three hosts, 6%. No formation energy was checked against a measurement. In r²SCAN+rVV10, and mostly in Mo and W dichalcogenides, a cell about twice as large moved formation energies and levels by 0.02 eV on average (under 1% of the mean energy or gap), though a shallow carrier's can move by 0.2. In that functional VASP repeated 49 formation energies to 0.02 eV on average (0.7% of their mean size), and 99 levels to under 0.01 eV (0.3% of the gap). In 59 cases from across this kind, a search with three times the starts found an HSE06 state that was over 0.1 eV lower (4% of a typical gap) at 10 of 195 charges, by up to 0.85 eV, though at none in a Mo or W dichalcogenide.", "definitions": "A defect counts as named while its guests stay near their sites and no other atom leaves its own by most of a bond. Other defects of the same atoms, such as swaps, weren't searched in full. Charge transition levels are thermodynamic, between the lowest shapes and spins found at each charge, and include the weakly screened energy of charging a sheet in vacuum. Of the band gaps, only the screened hybrid's and G₀W₀'s have that energy too, so a level just beyond another method's edge (a negative depth) can be inside a free sheet's gap. The screened hybrid's depths can be a few tenths of an eV too large, as its gap is mostly wider than G₀W₀'s and lacks spin–orbit coupling. A substrate or a dielectric would narrow the gap, and make donors and acceptors shallower. A carrier spreads over the cell if its mean weight on the outer half of the atoms is over 60% of that on all. A charge that is only such a carrier isn't counted, and a method that doesn't hold a charge has no value for its levels. A defect that is positive at mid-gap acts as a donor, and one that is negative as an acceptor, while a neutral one may still be a deep trap. There two charges are given where a level lies within 0.1 eV, and a neutral defect's spread carrier counts as given up. The screening length is 2π times the in-plane polarisability. One-electron levels are Kohn–Sham eigenvalues above that method's valence band, aligned by the far atoms with no charge correction. They're among the ten bands on either side of the last filled one, less those that spread over the cell. Without spin or spin–orbit coupling each holds two electrons. HSE06's solid reservoirs have r²SCAN+rVV10's cells, which are scaled to its own minimum unless they hold layers, chains or molecules. In a limit that is rich in one of the host's elements, the monolayer sets the other's, and no further compound is considered. A method in which the monolayer is unstable against its elements has no such limits. Heights count from the bent sheet, and nearest atoms are in Å from the defect's middle, with z along the normal. Moments are Hirshfeld's. A small v is a vacancy.", "notes": ["At the charge +1 the atoms ended as another defect than HSE06's, or didn't settle, in rev-vdW-DF2, so those values are left out.", "At the charge -2, r²SCAN+rVV10 didn't hold a further electron at the defect.", "In the screened hybrid the charge +2 isn't listed as stable, since it's the lowest only at Fermi levels where the perfect sheet itself traps carriers, or within 0.05 eV of those."], "host_values": {"lattice_constants_Å": {"HSE06": [3.823], "r²SCAN+rVV10": [3.815], "rev-vdW-DF2": [3.848]}, "bonds_in_HSE06_Å": {"Sn–Se": [2.7]}, "band_gap_eV": {"HSE06": 1.52, "screened hybrid": 2.36, "r²SCAN+rVV10": 1.1, "rev-vdW-DF2": 0.71, "r²SCAN+rVV10 with spin–orbit coupling": 1.08, "G₀W₀ from r²SCAN, on HSE06's structure": 2.19}, "valence_band_from_the_vacuum_eV": {"HSE06": -6.58, "screened hybrid": -7.05, "r²SCAN+rVV10": -6.34, "rev-vdW-DF2": -6.17, "r²SCAN+rVV10 with spin–orbit coupling": -6.29}, "static_screening_length_in_r²SCAN+rVV10_Å": 57.8, "carriers_trapped_by_the_perfect_sheet": {"about": "In the same cells and methods, the sheet with no defect was searched for a pair of holes or of electrons that traps itself, from joined atoms and broken bonds, and in HSE06 for a single carrier, from a few distortions. A positive depth means that they are lower trapped than in the band, and a negative one that the state is metastable. No barrier to trapping was calculated, and none of this was checked against a measurement.", "states": [{"carriers": "two holes", "structure_in_HSE06": "Of the host's atoms, these have drawn together: Se–Se from 3.82 to 2.39 Å. Of the host's atoms, these have drawn apart: Se–Sn from 2.70 to 3.85 Å (×2). The sheet bends by 0.2 Å across the cell.", "transition": "(+2/0)", "above_the_valence_band_eV": {"HSE06": -0.08, "screened hybrid": 0.24, "r²SCAN+rVV10": -0.44}}]}, "formation_energy_eV_per_formula_unit": {"HSE06": -1.22, "r²SCAN+rVV10": -1.11, "rev-vdW-DF2": -0.81}}, "formation_energy_when_neutral_eV": {"from black P and solid Se (P3_121)": {"HSE06": 2.1, "r²SCAN+rVV10": 2.09, "rev-vdW-DF2": 1.94}, "on the two limits": "They are lower bounds, since a guest's own compounds with the host's elements may form first, which can raise them by several eV.", "Sn-rich, with P from black P": {"HSE06": 1.49, "r²SCAN+rVV10": 1.53, "rev-vdW-DF2": 1.53}, "Se-rich, with P from black P": {"HSE06": 2.1, "r²SCAN+rVV10": 2.09, "rev-vdW-DF2": 1.94}}, "charge_with_the_Fermi_level_at_mid_gap": {"HSE06": "+1", "screened hybrid": "+1", "r²SCAN+rVV10": "+1 or -1"}, "charges_stable_within_the_gap": {"HSE06": [1, -1], "screened hybrid": [1, -1]}, "charge_transition_levels": [{"transition": "(+2/+1)", "caution": "Some of these results are doubtful; see the notes after them.", "from_the_vacuum_eV": {"HSE06": -6.66, "screened hybrid": -6.8, "r²SCAN+rVV10": -6.76, "r²SCAN+rVV10 with spin–orbit coupling": -6.76}, "above_the_valence_band_eV": {"HSE06": -0.08, "screened hybrid": 0.25, "r²SCAN+rVV10": -0.42, "r²SCAN+rVV10 with spin–orbit coupling": -0.46}, "below_the_conduction_band_eV": {"HSE06": 1.6, "screened hybrid": 2.11, "r²SCAN+rVV10": 1.53, "r²SCAN+rVV10 with spin–orbit coupling": 1.54}, "notes_on_the_results": {"caution": ["In HSE06 and the screened hybrid the perfect sheet's own level for trapped holes is deeper than this one or within 0.2 eV of it, so in this step the defect holds them little better, if at all. At the charge +2 the same atoms were 0.6 eV lower as another defect, in HSE06, which isn't counted. At the charge +1 the same atoms were 0.3 eV lower as another defect, in r²SCAN+rVV10's rough search, which isn't counted."]}}, {"transition": "(+1/0)", "caution": "Some of these results are doubtful; see the notes after them.", "from_the_vacuum_eV": {"HSE06": -5.5, "screened hybrid": -5.74, "r²SCAN+rVV10": -5.72, "r²SCAN+rVV10 with spin–orbit coupling": -5.71}, "above_the_valence_band_eV": {"HSE06": 1.08, "screened hybrid": 1.3, "r²SCAN+rVV10": 0.61, "r²SCAN+rVV10 with spin–orbit coupling": 0.58}, "below_the_conduction_band_eV": {"HSE06": 0.44, "screened hybrid": 1.06, "r²SCAN+rVV10": 0.49, "r²SCAN+rVV10 with spin–orbit coupling": 0.5}, "notes_on_the_results": {"caution": ["At the charge +1 the same atoms were 0.3 eV lower as another defect, in r²SCAN+rVV10's rough search, which isn't counted. In HSE06 the charge 0 is never the lowest (negative U)."]}}, {"transition": "(0/-1)", "from_the_vacuum_eV": {"HSE06": -5.75, "screened hybrid": -5.78, "r²SCAN+rVV10": -5.75, "rev-vdW-DF2": -5.82, "r²SCAN+rVV10 with spin–orbit coupling": -5.75}, "above_the_valence_band_eV": {"HSE06": 0.83, "screened hybrid": 1.27, "r²SCAN+rVV10": 0.58, "rev-vdW-DF2": 0.36, "r²SCAN+rVV10 with spin–orbit coupling": 0.55}, "below_the_conduction_band_eV": {"HSE06": 0.7, "screened hybrid": 1.1, "r²SCAN+rVV10": 0.52, "rev-vdW-DF2": 0.35, "r²SCAN+rVV10 with spin–orbit coupling": 0.53}, "notes_on_the_results": {"caution": ["In HSE06 the charge 0 is never the lowest (negative U)."]}}, {"transition": "(+1/-1)", "caution": "Some of these results are doubtful; see the notes after them.", "from_the_vacuum_eV": {"HSE06": -5.62, "screened hybrid": -5.76, "r²SCAN+rVV10": -5.74, "r²SCAN+rVV10 with spin–orbit coupling": -5.73}, "above_the_valence_band_eV": {"HSE06": 0.95, "screened hybrid": 1.28, "r²SCAN+rVV10": 0.6, "r²SCAN+rVV10 with spin–orbit coupling": 0.56}, "below_the_conduction_band_eV": {"HSE06": 0.57, "screened hybrid": 1.08, "r²SCAN+rVV10": 0.51, "r²SCAN+rVV10 with spin–orbit coupling": 0.51}, "notes_on_the_results": {"caution": ["At the charge +1 the same atoms were 0.3 eV lower as another defect, in r²SCAN+rVV10's rough search, which isn't counted."]}}], "agreement_of_the_methods": "HSE06, r²SCAN+rVV10 and rev-vdW-DF2 agree on the sign of the formation energy from the elements, and span 0.16 eV, or 8% of the largest. HSE06, screened hybrid and r²SCAN+rVV10 agree on its charge at mid-gap, though a level lies close to there. From the vacuum, the 3 functionals' (+2/+1) levels span 0.14 eV, or 9% of HSE06's gap. From the vacuum, the 3 functionals' (+1/0) levels span 0.24 eV, or 16% of HSE06's gap. From the vacuum, the 4 functionals' (0/-1) levels span 0.07 eV, or 5% of HSE06's gap. From the vacuum, the 3 functionals' (+1/-1) levels span 0.14 eV, or 9% of HSE06's gap.", "states": [{"charge": 2, "method": "HSE06", "net_spin_μB": 1, "structure": "One P lies 1.80 Å inwards and 0.73 Å sideways from a site of Se, with 2 Se at 2.26 and 2.28 Å and 2 Sn at 2.47 and 2.88 Å. From it, that site's other neighbours are 1 Sn at 3.10 Å. Of the host's atoms, these have drawn apart: Se–Sn from 2.70 to 3.54 Å and Se–Sn from 2.70 to 3.55 Å. The sheet bends by 0.4 Å across the cell.", "largest_moments_μB": ["Sn 0.16", "Se 0.10", "Se 0.10", "Se 0.08", "Se 0.07"], "Bader_charges_e": ["P -0.11"], "one_electron_levels_in_the_gap_eV": {"HSE06": ["0.97: up, filled, 65% on Se, 32% on Sn", "1.30: down, empty, 65% on Se, 33% on Sn"], "r²SCAN+rVV10 with spin–orbit coupling": ["0.78: filled", "0.85: empty"]}, "charge_correction_eV": 2.25, "nearest_atoms": ["P 0.05 -0.36 -0.28", "Se 1.78 -0.85 -1.63", "Se -1.78 -0.70 -1.59", "Sn -0.05 -2.53 0.90", "Sn 2.06 1.70 -0.32", "Sn -2.20 1.75 -0.56", "Se -0.07 2.66 -1.86", "Se -3.68 0.50 1.34", "Se 3.71 0.45 1.48", "Se -1.96 3.61 1.27", "Se -0.06 -4.06 -1.17", "Se 1.84 3.73 1.38", "Sn 3.82 -1.83 0.12", "Se -2.23 -3.07 1.99", "Se 2.12 -3.11 1.99"]}, {"charge": 1, "method": "HSE06", "net_spin_μB": 0, "structure": "One P lies 0.09 Å outwards and 1.07 Å sideways from a site of Se, with 1 Se at 2.25 Å and 2 Sn at 2.51 and 2.68 Å. From it, that site's other neighbours are 1 Sn at 3.98 Å. Of the host's atoms, these have drawn apart: Se–Sn from 2.70 to 3.28 Å and Se–Sn from 2.70 to 3.65 Å. The sheet bends by 0.3 Å across the cell.", "Bader_charges_e": ["P -0.23"], "one_electron_levels_in_the_gap_eV": {"HSE06": ["0.08: filled, 75% on Se, 15% on P, 10% on Sn", "0.17: filled, 78% on Se, 11% on P, 11% on Sn"], "r²SCAN+rVV10 with spin–orbit coupling": ["0.05 (×2): filled", "0.12 (×2): filled"]}, "charge_correction_eV": 0.54, "nearest_atoms": ["P 0.00 0.00 1.54", "Se 1.39 -1.74 1.88", "Sn -0.62 -1.10 -0.63", "Sn 1.49 1.84 0.28", "Sn -2.72 2.16 -0.41", "Se -2.51 -2.36 1.27", "Se -0.47 2.94 -1.39", "Se 1.61 -0.16 -1.73", "Se -4.25 0.91 1.30", "Se 3.59 0.96 1.72", "Se 1.33 4.14 1.72", "Se -2.55 4.11 1.49", "Sn 3.33 -1.21 0.07"], "next_states_found": [{"higher_by_eV": {"HSE06": 0.55}, "net_spin_μB": 0, "structure": "One Sn lies 0.83 Å along the normal and 0.73 Å sideways from a site of Sn, with 1 P at 2.47 Å and 3 Se at 2.49 (×2) and 2.57 Å. From it, that site's other neighbours are 2 Se at 3.55 Å. One P lies 0.15 Å from the sheet's middle plane, in a hollow, with 2 Se at 2.27 Å and 1 Sn at 2.47 Å. A site of Se is empty, and around it Sn–Sn is 4.32 Å, against 3.82 Å in the perfect sheet. Those two sites are 2.70 Å apart. The sheet bends by 0.3 Å across the cell."}, {"higher_by_eV": {"HSE06": 1.08}, "net_spin_μB": 2, "structure": "One P lies 0.35 Å inwards and 0.06 Å sideways from a site of Se, with 3 Sn at 2.56 and 2.70 (×2) Å."}]}, {"charge": 0, "method": "HSE06", "net_spin_μB": 1, "structure": "One P lies 0.32 Å inwards from a site of Se, with 3 Sn at 2.58 Å.", "largest_moments_μB": ["P 0.63", "Se 0.10", "Se 0.10", "Se 0.09"], "Bader_charges_e": ["P -0.55"], "one_electron_levels_in_the_gap_eV": {"HSE06": ["0.09 (×2): down, filled, 79% on Se, 12% on P, 9% on Sn", "1.17: down, empty, 50% on P, 40% on Se, 11% on Sn"], "r²SCAN+rVV10 with spin–orbit coupling": ["0.04: filled", "0.62: empty"]}, "nearest_atoms": ["P 0.00 0.00 1.24", "Sn 0.00 -2.26 -0.01", "Sn 1.96 1.12 -0.01", "Sn -1.96 1.13 -0.01", "Se 0.00 2.24 -1.57", "Se -1.94 -1.12 -1.58", "Se 1.95 -1.12 -1.58", "Se 1.93 -3.33 1.57", "Se 1.92 3.33 1.57", "Se -1.92 -3.33 1.57", "Se -1.92 3.33 1.57", "Se 3.85 -0.01 1.57", "Se -3.85 0.00 1.56"], "next_states_found": [{"higher_by_eV": {"HSE06": 0.1}, "net_spin_μB": 1, "structure": "One P lies 0.05 Å inwards and 1.18 Å sideways from a site of Se, with 1 Se at 2.24 Å and 2 Sn at 2.51 and 2.72 Å. From it, that site's other neighbours are 1 Sn at 3.98 Å. Of the host's atoms, these have drawn apart: Se–Sn from 2.70 to 3.27 Å (×2) and Se–Sn from 2.70 to 3.35 Å. The sheet bends by 0.3 Å across the cell."}]}, {"charge": -1, "method": "HSE06", "net_spin_μB": 0, "structure": "One P lies 0.09 Å inwards from a site of Se, with 3 Sn at 2.56 Å.", "Bader_charges_e": ["P -0.67"], "one_electron_levels_in_the_gap_eV": {"HSE06": ["0.04: filled, 48% on Se, 43% on P, 10% on Sn", "0.19 (×2): filled, 77% on Se, 13% on P, 10% on Sn"], "r²SCAN+rVV10 with spin–orbit coupling": ["0.07 (×2): filled", "0.16 (×4): filled"]}, "charge_correction_eV": 0.56, "nearest_atoms": ["P 0.00 0.00 1.46", "Sn 0.00 -2.11 0.00", "Sn -1.83 1.05 0.00", "Sn 1.83 1.05 0.00", "Se -1.90 3.33 1.57", "Se 1.94 -3.31 1.57", "Se 3.84 -0.02 1.57", "Se 1.90 3.33 1.57", "Se -1.94 -3.31 1.57", "Se -3.84 -0.02 1.56", "Se 1.97 -1.13 -1.64", "Se 0.00 2.27 -1.64", "Se -1.96 -1.13 -1.64"]}], "lowest_neutral_shapes_of_the_search": [{"method": "r²SCAN+rVV10, roughly, in the small cell", "above_the_lowest_eV": 0.0, "net_spin_μB": 1, "structure": "One P lies 0.31 Å inwards from a site of Se, with 3 Sn at 2.58 (×2) and 2.60 Å."}, {"method": "r²SCAN+rVV10, roughly, in the small cell", "above_the_lowest_eV": 0.39, "net_spin_μB": 1, "structure": "One P lies 1.00 Å sideways from a site of Se, with 1 Se at 2.27 Å and 2 Sn at 2.53 and 2.68 Å. From it, that site's other neighbours are 1 Sn at 3.87 Å. Of the host's atoms, these have drawn apart: Se–Sn from 2.71 to 3.24 Å and Se–Sn from 2.71 to 3.36 Å. The sheet bends by 0.2 Å across the cell."}, {"method": "r²SCAN+rVV10, roughly, in the small cell", "above_the_lowest_eV": 0.72, "net_spin_μB": 1, "structure": "One Se lies 0.50 Å beyond the sheet's outer plane of atoms, with 1 P at 2.22 Å and 1 Sn at 2.60 Å. One P lies 0.25 Å outwards and 0.46 Å sideways from a site of Se, with 1 Se at 2.22 Å and 2 Sn at 2.56 and 2.68 Å. From it, that site's other neighbours are 1 Sn at 3.53 Å. A site of Se is empty, and around it Sn–Sn is 3.77, 4.08 and 4.12 Å, against 3.82 Å in the perfect sheet. Those two sites are 3.82 Å apart, in one plane of atoms."}], "run_times": ["r²SCAN+rVV10 single point in our DFT code (36 atoms): 18 s on 4 vCPUs (AMD EPYC).", "r²SCAN+rVV10 rough relaxations of the search, up to eight in turn, in our DFT code, 15 runs (36 atoms): 53 to 1,756 s each on 4 vCPUs (AMD EPYC, Intel Xeon).", "relaxations with a learned potential, and not DFT (36 atoms): 9 s on one shared H100.", "relaxations with the learned potential PET-MAD, and not DFT (36 atoms): 81 s on 16 vCPUs (AMD EPYC).", "r²SCAN+rVV10 single point in our DFT code, 6 runs (108 atoms): 44 to 309 s each on 16 vCPUs (AMD EPYC, Intel Xeon).", "r²SCAN+rVV10 relaxation in our DFT code, 11 runs (108 atoms): 122 to 1,120 s each on 16 vCPUs (AMD EPYC, Intel Xeon).", "HSE06 single point in our DFT code (108 atoms): 14 s on one H200.", "HSE06 relaxation in our DFT code, 8 runs (108 atoms): 198 to 1,763 s each on 16 vCPUs (AMD EPYC, Intel Xeon).", "HSE06 relaxation in our DFT code, 4 runs (108 atoms): 15 to 35 s each on one H200.", "HSE06 search for a lower electronic state in our DFT code (108 atoms): 36 s on one H100.", "r²SCAN+rVV10 search for a lower electronic state in our DFT code, 4 runs (108 atoms): 189 to 615 s each on 16 vCPUs (AMD EPYC, Intel Xeon).", "screened hybrid single point in our DFT code (108 atoms): 36 s on one H200.", "screened hybrid single point with a search for a lower electronic state in our DFT code (108 atoms): 141 s on one H100.", "rev-vdW-DF2 single point in our DFT code (108 atoms): 47 s on 16 vCPUs (AMD EPYC).", "rev-vdW-DF2 relaxation with a search for a lower electronic state in our DFT code, 4 runs (108 atoms): 55 to 506 s each on 16 vCPUs (AMD EPYC, Intel Xeon).", "r²SCAN+rVV10 spin–orbit single point in our DFT code (108 atoms): 14 s on one H200.", "r²SCAN+rVV10 spin–orbit single point with a search for a lower electronic state in our DFT code (108 atoms): 38 s on one H100.", "HSE06 search for a lower electronic state in our DFT code, 3 runs (108 atoms): 37 to 38 s each on one H200.", "screened hybrid single point with a search for a lower electronic state in our DFT code, 3 runs (108 atoms): 44 to 105 s each on one H200.", "r²SCAN+rVV10 spin–orbit single point with a search for a lower electronic state in our DFT code, 3 runs (108 atoms): 12 to 32 s each on one H200.", "HSE06 search for a lower electronic state in our DFT code (108 atoms): 4,151 s on 16 vCPUs (Intel Xeon)."]}